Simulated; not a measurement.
{"formula": "Mg3AgIn2", "space_group": "P4/mmm", "property": "optical response and colour of a metal", "method": {"name": "r²SCAN", "program": "dft", "known_error": "In our tests on 21 metals, its reflectance near 633 nm missed the measured one by 4 percentage points in the median, but by 19 to 28 in copper, TiN and AuAl₂, and in an earlier test by 38 in VN."}, "notes": ["The spectrum is that of independent particles, without local fields or spin–orbit coupling. The free electrons' damping isn't calculated, but taken as 0.1 eV. The transitions between bands are smeared by 0.1 eV, and their lifetimes, which would smooth peaks and dips, are left out.", "A reflectance is a flat surface's at normal incidence, and the colour is that of its mirror reflection in daylight. They and ε are means over polarisations. The film is free-standing and has that mean ε, and the sunlight is AM1.5G. The sphere is far smaller than the wavelength, and a value for a range is a mean over photon energy.", "The lowest plasmon is taken as the first energy at which ε₁ rises through zero with an ε₂ under 2, or under 5 if that zero is sharp. The strongest peak of energy loss can lie far higher. Over 8 eV ε₁ often grazes zero, so the plasmon can be many eV wide, and another zero could have counted. Its energy hasn't been tested against measurement."], "caution": "The crystal's structure or ground state is in some doubt; see the notes after the results.", "values": {"unscreened_plasma_energy_of_free_electrons_eV": 8.24, "least_unscreened_plasma_energy_over_polarisations_eV": 7.79, "polarisation_of_plasmon_and_onset": "none, as they are those of the mean ε", "lowest_plasmon_eV": 10.87, "interband_onset_eV": null, "reflectance_percent": {"450 nm": 81, "550 nm": 82, "633 nm": 84, "650 nm": 83}, "permittivity_at_633_nm": {"ε1": -30, "ε2": 17}, "interband_ε2": {"0.5 eV": 79, "0.75 eV": 77, "1 eV": 50, "1.25 eV": 23, "1.5 eV": 20, "2 eV": 15, "3 eV": 5.9, "5 eV": 1.1}, "plasmonic_quality_−ε1/ε2_at_633_nm": 1.7, "colour_CIELAB": {"L*": 93, "a*": 1, "b*": 1, "C*": 2}, "sunlight_absorbed_by_an_opaque_piece_percent": 14, "daylight_through_a_10_nm_film_percent": 20, "width_of_hyperbolic_range_eV": 0.0, "absorption_of_a_small_sphere_in_water_um2_per_um3": {"400 to 700 nm": 7.8, "700 to 1350 nm": 1.5}, "mean_interband_ε2_from_800_to_2500_nm": 49}, "structure": {"cell": {"a": 3.32, "c": 11.517}, "sites": [["Mg", "1a", 0, 0, 0], ["Mg", "2g", 0, 0, 0.3583], ["Ag", "1d", 0.5, 0.5, 0.5], ["In", "2h", 0.5, 0.5, 0.1781]], "relaxed_in": "r²SCAN", "starting_structure": "a calculated one from the Alexandria database"}, "ground_state": {"method": "r²SCAN", "program": "dft", "energy_above_hull_meV_per_atom": 18, "magnetic_order": "none"}, "notes_on_the_results": {"notes": ["The free electrons' plasma energy is 8.24 eV (8.5 across c and 7.8 along c). With the transitions between bands, the lowest plasmon lies at 10.87 eV, where the mean ε₁ rises through zero and ε₂, with the free electrons' part, is 0.44.", "The mean ε₂ of the transitions between bands is already over 1 at 0.3 eV, the lowest energy that is looked at, so no onset is given. A clear window, in which it stays under 1 just above the plasmon, is looked for only where the plasmon lies under 5 eV.", "The absorption of a small sphere of it in water has no strong, clear peak between 0.5 and 5 eV, but rises to 195 μm² per μm³ by 5 eV. The sphere's plasmon needs ε₁ near −3.5 and a small ε₂.", "The remaining notes are on the crystal's structure and ground state.", "The crystal's relaxation moved far from the starting structure."]}, "run_times": {"this_property": ["r²SCAN single point with independent-particle optics (6 atoms, 486 k-points, 76 bands, k·p interpolation between the k-points): 27 s on 4 vCPUs (AMD EPYC)."]}}